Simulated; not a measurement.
{"material": "amorphous SiO₂/largely crystalline HfO₂ with an oxide layer of 75% Li and 25% Pr", "family": "dipole layers between amorphous silica and largely crystalline hafnia", "design": {"dopant": "Pr", "codopant": "Li", "share": 75}, "added_cations_1e14_per_cm2": {"Li": 5.44, "Pr": 1.81}, "method": "Learned potentials made this structure. NEP89 quenched the two films, and PET-MAD relaxed them, and then, with every mass set to 25 u, melted the middle of the stack at 5000 K, held it at 3200 K for 4.5 ps, cooled it to 1400 K in 9 ps and then to 100 K, and relaxed it. r²SCAN in our DFT code at 500 eV (PAW, Γ point, dipole correction) then relaxed it for up to 12 steps, towards 0.12 eV/Å. Atoms tagged 0 stayed where the potentials put them, and those tagged 2 moved as one body. The undoped stacks' and crystalline oxides' values were calculated beforehand in our DFT code, with the same PAW files. A threshold shift is the vacuum step of a blank, which is the same stack with a layer of HfO₂, less this stack's. The learned potential is poor for open 4f shells, so it melted La in place of Pr, and only the DFT relaxation tells the two apart. There Pr is trivalent, with its 4f electrons held in the core, so their levels are left out of the gap.", "check_against_measurements": "This method missed its check: for six elements, differences between mean shifts were 0.32 V off, where 0.25 was allowed and predicting no change gives 0.44. That supports a large change's direction, and not its size. The other quantities are unchecked. No measured shift was compared for Li. No measured shift was compared for Pr.", "limits": "There is no silicon channel, gate metal or fixed charge, and the layer was put at the interface by hand. The potentials have no explicit long-range electrostatics. PET-MAD's energies favour large dipoles more than r²SCAN's do, so it probably exaggerates differences between layers. The slab's free faces can set its gap. The melt's height is fixed by an assumed volume for each oxide, which the added thickness mostly repeats.", "note": "This is one small glass. Its step scatters from glass to glass by 0.6 to 1.2 V, depending on the layer, so only the mean of many is a prediction. A state's shares are as our DFT code divides it among the atoms, and another division would give other shares.", "caution": "Some of these results are doubtful; see the notes after them.", "zero_of_the_shifts": "The blank only adds HfO₂ to HfO₂, which should shift nothing, yet its vacuum step lies 0.26 ± 0.05 V from that of the stack with no layer, for an unknown cause. So the zero of these shifts is unsure by about that much, and those from the blank were mostly more negative than the measured ones.", "threshold_shift_of_all_cells_V": {"mean": -0.906, "standard_error": 0.068, "cells": 128, "mean_from_the_stack_with_no_layer": -0.641}, "r2SCAN": {"vacuum_step_hafnia_less_silica_eV": -0.996, "slab_gap_eV": 3.944, "highest_filled_state_shares": {"Si": 0.02, "O": 0.94, "Hf": 0.02, "Li": 0.01, "Pr": 0.01}, "lowest_empty_state_shares": {"Si": 0.0, "O": 0.4, "Hf": 0.6, "Li": 0.0, "Pr": 0.0}, "threshold_shift_V": -0.251, "largest_force_left_eV_per_angstrom": 0.16, "dopants": {"Li": {"effective_coordination_number": 3.22, "oxygen_bond_angstrom": 1.962, "share_of_its_oxygens_on_Si": 0.44, "share_of_its_oxygens_on_Hf": 0.78}, "Pr": {"effective_coordination_number": 6.29, "oxygen_bond_angstrom": 2.447, "share_of_its_oxygens_on_Si": 0.53, "share_of_its_oxygens_on_Hf": 0.67}}, "Si_O_Si_bridges": 43, "oxygens_on_one_Si": 10, "O_O_bonds": 0}, "structure_from_the_learned_potentials": {"cell_angstrom": [10.5, 10.5, 28.0], "elements": "Si O O O O O O Si O Si O O Si O Si Si O O O O O O O Si O Si Si Si O Si O O Si O Si O O O Si Si O O O O O O Si Si O O O O O O Si Si O O O O O Si Si O O O O Si O Si O Si Hf O O Hf O O Hf Hf Hf O O Hf O O Hf O O O O O O Hf Hf O O Hf O O O O O O O O Hf O O Hf O O Hf Hf O O Hf O O O O O O Hf O Hf O O O Hf O O O Hf Hf Hf Hf O O O O O Hf Hf Li O O O O O Li Pr Li Li Pr Li Li O", "tags": "11101010101011101001100101010110001111101001011000011100110100110100000121111222111222112121221211121112111222122122121122212111121221212121222211111111111111", "positions_angstrom": [[6.836, 3.303, 11.714], [2.5, 0.408, 14.397], [1.068, 3.233, 14.35], [4.388, 4.452, 6.32], [10.487, 9.273, 11.889], [7.135, 4.186, 6.253], [3.576, 1.988, 12.618], [8.097, 5.47, 6.629], [7.49, 1.804, 12.123], [2.338, 1.19, 6.064], [6.536, 0.885, 10.035], [5.652, 2.505, 7.697], [5.253, 7.166, 9.876], [6.752, 6.438, 10.232], [0.179, 1.802, 10.846], [0.326, 8.301, 8.689], [9.262, 7.114, 11.911], [5.387, 7.601, 8.298], [7.51, 8.94, 7.231], [2.595, 9.045, 12.175], [1.385, 6.222, 11.283], [2.685, 3.723, 8.032], [7.8, 0.941, 7.822], [3.816, 2.816, 11.238], [9.202, 10.196, 5.676], [7.88, 0.698, 10.987], [0.176, 9.542, 6.007], [0.267, 6.429, 12.463], [9.549, 5.746, 5.928], [3.97, 0.809, 13.747], [10.036, 5.032, 12.869], [5.148, 8.707, 6.036], [6.307, 1.23, 8.469], [0.181, 9.492, 7.621], [1.473, 9.543, 11.209], [5.376, 3.125, 11.055], [9.46, 8.276, 9.592], [3.897, 6.218, 9.984], [7.32, 5.157, 9.387], [5.132, 10.328, 6.292], [6.788, 4.035, 13.107], [1.743, 5.409, 6.092], [5.978, 4.854, 8.534], [2.902, 4.132, 11.273], [0.517, 6.892, 7.899], [3.423, 1.96, 9.881], [2.993, 5.772, 11.283], [0.481, 6.482, 6.325], [0.49, 7.967, 5.54], [2.345, 2.781, 5.607], [3.814, 0.568, 5.747], [5.098, 8.325, 10.958], [1.478, 8.826, 9.732], [10.305, 2.567, 12.234], [2.765, 4.144, 6.462], [6.256, 7.944, 6.967], [7.71, 4.0, 10.486], [7.972, 9.617, 11.405], [8.501, 5.274, 8.204], [4.852, 10.228, 12.96], [6.557, 0.323, 5.629], [7.849, 10.387, 6.56], [9.216, 8.567, 11.162], [1.338, 0.688, 11.184], [1.267, 0.123, 5.435], [0.875, 2.612, 9.623], [5.297, 0.058, 7.918], [2.272, 2.344, 8.778], [1.971, 1.234, 7.648], [5.749, 4.013, 7.143], [7.004, 6.656, 6.348], [10.248, 3.59, 13.597], [10.234, 2.234, 22.13], [7.44, 9.291, 16.829], [1.846, 3.977, 18.882], [1.089, 5.873, 18.374], [2.161, 0.404, 18.94], [3.837, 3.983, 22.557], [2.394, 7.482, 21.035], [4.985, 5.731, 22.123], [3.444, 0.597, 16.583], [2.267, 7.616, 18.873], [8.763, 7.549, 15.139], [10.233, 5.733, 22.138], [6.234, 5.732, 20.538], [6.276, 0.481, 22.504], [1.025, 2.07, 18.477], [10.263, 7.456, 18.643], [9.085, 7.485, 22.565], [3.587, 8.038, 14.949], [9.088, 0.49, 22.565], [4.564, 9.485, 17.271], [9.086, 3.982, 22.56], [4.983, 9.229, 22.128], [0.822, 9.244, 18.448], [0.984, 9.227, 20.553], [5.052, 4.09, 18.071], [8.633, 3.948, 16.765], [8.972, 3.631, 14.699], [1.028, 3.985, 22.503], [7.356, 5.662, 16.669], [0.783, 7.219, 13.713], [2.107, 2.069, 16.82], [3.512, 9.23, 20.741], [9.94, 5.474, 17.173], [9.965, 2.6, 17.31], [3.4, 7.722, 16.874], [8.764, 2.235, 20.741], [1.028, 0.484, 22.503], [7.65, 7.484, 21.031], [10.127, 0.453, 18.571], [3.836, 7.482, 22.555], [10.235, 9.233, 22.14], [6.208, 5.628, 18.373], [8.763, 9.236, 20.754], [3.508, 5.732, 20.74], [8.817, 0.464, 17.012], [0.991, 2.232, 20.547], [4.571, 1.445, 17.955], [7.202, 0.465, 18.846], [0.982, 5.736, 20.551], [3.515, 2.231, 20.746], [6.277, 3.988, 22.503], [6.175, 2.34, 18.383], [3.837, 0.48, 22.559], [6.171, 9.132, 18.358], [5.06, 7.197, 17.966], [4.699, 1.303, 15.105], [2.036, 9.345, 16.759], [7.651, 0.485, 21.037], [7.47, 7.476, 18.825], [8.762, 5.735, 20.75], [6.276, 7.478, 22.499], [8.828, 7.376, 17.125], [7.648, 3.985, 21.031], [4.351, 8.145, 13.089], [4.983, 2.232, 22.136], [9.961, 9.111, 16.878], [6.237, 2.238, 20.553], [2.453, 5.927, 16.94], [1.027, 7.484, 22.513], [6.237, 9.228, 20.546], [2.399, 3.981, 21.03], [2.4, 0.481, 21.032], [1.746, 1.911, 13.313], [3.751, 6.304, 12.574], [9.298, 1.099, 10.329], [7.402, 2.204, 16.718], [6.194, 7.738, 13.745], [9.69, 0.645, 15.285], [7.376, 2.493, 14.301], [0.634, 9.226, 14.708], [0.566, 2.118, 15.676], [3.216, 4.002, 17.365], [7.676, 6.127, 13.73], [7.14, 8.776, 14.99], [5.067, 10.126, 11.031], [7.619, 4.003, 18.81]]}, "structure_after_r2SCAN": {"cell_angstrom": [10.5, 10.5, 28.0], "elements": "Si O O O O O O Si O Si O O Si O Si Si O O O O O O O Si O Si Si Si O Si O O Si O Si O O O Si Si O O O O O O Si Si O O O O O O Si Si O O O O O Si Si O O O O Si O Si O Si Hf O O Hf O O Hf Hf Hf O O Hf O O Hf O O O O O O Hf Hf O O Hf O O O O O O O O Hf O O Hf O O Hf Hf O O Hf O O O O O O Hf O Hf O O O Hf O O O Hf Hf Hf Hf O O O O O Hf Hf Li O O O O O Li Pr Li Li Pr Li Li O", "tags": "11101010101011101001100101010110001111101001011000011100110100110100000121111222111222112121221211121112111222122122121122212111121221212121222211111111111111", "positions_angstrom": [[6.915, 3.3, 11.712], [2.951, 0.481, 14.348], [1.371, 3.272, 13.988], [4.388, 4.452, 6.32], [10.577, 9.259, 11.871], [7.135, 4.186, 6.253], [3.823, 1.971, 12.476], [8.097, 5.47, 6.629], [7.537, 1.793, 12.054], [2.338, 1.19, 6.064], [6.551, 0.811, 10.015], [5.652, 2.505, 7.697], [5.29, 7.125, 9.836], [6.781, 6.433, 10.211], [0.185, 1.738, 10.758], [0.326, 8.301, 8.689], [9.359, 7.1, 11.888], [5.387, 7.601, 8.298], [7.51, 8.94, 7.231], [2.661, 9.109, 12.166], [1.489, 6.249, 11.132], [2.685, 3.723, 8.032], [7.8, 0.941, 7.822], [3.95, 2.848, 11.122], [9.202, 10.196, 5.676], [7.908, 0.658, 10.963], [0.176, 9.542, 6.007], [0.391, 6.394, 12.337], [9.549, 5.746, 5.928], [4.353, 0.854, 13.588], [10.167, 4.966, 12.59], [5.148, 8.707, 6.036], [6.307, 1.23, 8.469], [0.181, 9.492, 7.621], [1.541, 9.537, 11.153], [5.5, 3.182, 10.919], [9.48, 8.301, 9.604], [3.948, 6.186, 9.895], [7.34, 5.14, 9.389], [5.132, 10.328, 6.292], [6.79, 3.987, 13.125], [1.743, 5.409, 6.092], [5.978, 4.854, 8.534], [2.987, 4.121, 11.212], [0.517, 6.892, 7.899], [3.48, 1.966, 9.814], [3.07, 5.76, 11.205], [0.481, 6.482, 6.325], [0.49, 7.967, 5.54], [2.345, 2.781, 5.607], [3.814, 0.568, 5.747], [5.136, 8.328, 10.863], [1.524, 8.801, 9.692], [10.283, 2.479, 12.122], [2.765, 4.144, 6.462], [6.256, 7.944, 6.967], [7.801, 4.035, 10.506], [8.026, 9.597, 11.449], [8.501, 5.274, 8.204], [5.104, 10.198, 12.781], [6.557, 0.323, 5.629], [7.849, 10.387, 6.56], [9.275, 8.566, 11.185], [1.398, 0.677, 11.089], [1.267, 0.123, 5.435], [0.868, 2.608, 9.578], [5.297, 0.058, 7.918], [2.272, 2.344, 8.778], [1.971, 1.234, 7.648], [5.749, 4.013, 7.143], [7.004, 6.656, 6.348], [10.462, 3.562, 13.375], [10.854, 2.285, 21.793], [7.893, 9.55, 16.425], [2.424, 4.025, 18.577], [1.651, 5.881, 18.048], [2.778, 0.471, 18.565], [4.457, 4.034, 22.22], [3.014, 7.532, 20.698], [5.605, 5.782, 21.786], [3.922, 0.594, 16.436], [2.848, 7.645, 18.537], [9.036, 7.582, 14.922], [10.853, 5.784, 21.802], [6.854, 5.783, 20.201], [6.896, 0.532, 22.167], [1.598, 2.129, 18.156], [10.841, 7.462, 18.366], [9.705, 7.535, 22.228], [3.651, 8.1, 14.692], [9.708, 0.541, 22.228], [5.127, 9.437, 16.807], [9.706, 4.033, 22.223], [5.603, 9.28, 21.792], [1.312, 9.266, 18.154], [1.604, 9.278, 20.216], [5.615, 4.058, 17.754], [9.161, 3.942, 16.516], [9.266, 3.706, 14.505], [1.648, 4.036, 22.166], [7.85, 5.622, 16.353], [0.972, 7.057, 13.624], [2.759, 2.236, 16.558], [4.132, 9.281, 20.404], [10.478, 5.488, 16.877], [10.543, 2.624, 16.974], [3.895, 7.738, 16.638], [9.384, 2.285, 20.404], [1.648, 0.534, 22.166], [8.27, 7.534, 20.695], [10.722, 0.495, 18.235], [4.456, 7.532, 22.219], [10.855, 9.284, 21.804], [6.719, 5.639, 18.054], [9.383, 9.286, 20.417], [4.128, 5.783, 20.403], [9.426, 0.5, 16.631], [1.611, 2.283, 20.211], [5.258, 1.258, 17.749], [7.866, 0.51, 18.566], [1.602, 5.787, 20.215], [4.135, 2.281, 20.41], [6.897, 4.039, 22.167], [6.767, 2.336, 18.102], [4.457, 0.53, 22.223], [6.744, 9.261, 17.97], [5.603, 7.196, 17.636], [5.213, 1.394, 14.855], [2.539, 9.398, 16.547], [8.271, 0.535, 20.7], [8.025, 7.572, 18.435], [9.382, 5.786, 20.414], [6.896, 7.529, 22.162], [9.381, 7.327, 16.832], [8.268, 4.036, 20.695], [4.609, 8.109, 12.947], [5.603, 2.282, 21.799], [10.437, 9.087, 16.592], [6.857, 2.289, 20.216], [3.007, 5.914, 16.627], [1.647, 7.535, 22.176], [6.857, 9.278, 20.21], [3.019, 4.032, 20.694], [3.02, 0.531, 20.696], [2.009, 1.803, 13.112], [3.87, 6.306, 12.464], [9.319, 1.005, 10.246], [7.915, 2.211, 16.406], [6.374, 7.63, 13.669], [10.434, 0.659, 14.997], [6.875, 2.419, 14.59], [1.288, 9.152, 14.443], [1.216, 2.148, 15.377], [3.75, 4.03, 16.997], [7.922, 5.993, 13.715], [7.518, 8.774, 14.711], [5.09, 10.128, 10.869], [8.191, 4.034, 18.506]]}, "notes_on_the_results": {"known_limit": "Where our DFT code holds a lanthanide's 4f shell in the core, it uses pslibrary's PAW files with an added f projector. That projector was set by agreement with VASP, so a repeat in VASP isn't wholly independent. "}, "run_times": ["melt and quench of 2 cells with the learned potential PET-MAD, 64 runs (158 atoms): 2,025 to 6,160 s each on 4 vCPUs (AMD EPYC, Intel Xeon).", "r²SCAN relaxation in our DFT code, 128 runs (158 atoms): 114 to 981 s each on 16 vCPUs (AMD EPYC, Intel Xeon).", "HSE06 single point in our DFT code, 4 runs (158 atoms): 711 to 928 s each on 16 vCPUs (Intel Xeon)."]}